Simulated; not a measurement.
{"formula": "CrVAsO6", "space_group": "P4_2nm", "property": "piezoelectric response", "method": {"name": "r²SCAN+U (U = 1 eV on Cr and 1 eV on V), from the Berry phases and stresses of strained cells, the Born charges and the vibrations at Γ, at 0 K, with those charges from Berry phases, and with the electronic permittivity in HSE06, in its magnetic order", "program": "dft", "known_error": "In our tests of r²SCAN on three crystals like wurtzite, d₃₃ was 2 to 20% from the measured one, and a soft crystal's coefficients, or those whose electrons' and atoms' parts largely cancel, can be much further off; none of those tests was on a magnet."}, "notes": ["Perturbation theory here doesn't take r²SCAN with spin, so the electronic permittivity, on which k² and g rest in part, is HSE06's. In our tests HSE06's electronic permittivity was 5% below the measured one in MnO, and 7 to 25% below PBEsol+U's in four oxides.", "The coefficients are the independent ones of one domain, in Voigt's notation, with x along a and y in the plane of a and b. e is for a held strain, and d for a free crystal. Both change sign in the inverted crystal.", "The remaining notes are on the crystal's structure and ground state.", "In our tests on oxides, the gap in r²SCAN with a U missed measured ones by 0.5 eV on average, and was about as often too wide as too narrow.", "r²SCAN+U can choose the wrong magnetic order, or give one to a crystal that really has none."], "caution": "Some of these results are doubtful; see the notes after them.", "structure": {"cell": {"a": 4.441, "c": 8.74}, "sites": [["Cr", "2a", 0, 0, 0], ["V", "2a", 0, 0, 0.3309], ["As", "2a", 0, 0, 0.6642], ["O", "4c", 0.1883, 0.1883, 0.503], ["O", "4c", 0.1944, 0.1944, 0.8217], ["O", "4c", 0.2077, 0.2077, 0.1662]], "relaxed_in": "r²SCAN+U (U = 1 eV on Cr and 1 eV on V)", "starting_structure": "a calculated one from the Alexandria database"}, "values": {"largest_longitudinal_e_C_per_m2": 0.41, "largest_longitudinal_d_pC_per_N": 1.4, "largest_shear_d_pC_per_N": 3.3, "size_of_hydrostatic_d_pC_per_N": 0.2, "largest_longitudinal_g_mV_m_per_N": 9.6, "largest_thickness_coupling_k2_percent": 0.2, "largest_shear_thickness_coupling_k2_percent": 0.8, "largest_clamped_film_e31f_C_per_m2": 0.65, "largest_harvesting_figure_GPa": 2.3, "e_C_per_m2": {"e15": -0.49, "e31": -0.19, "e33": 0.41}, "d_pC_per_N": {"d15": -3.3, "d31": -0.8, "d33": 1.4}, "elastic_constants_GPa": {"C11": 338, "C12": 207, "C13": 171, "C33": 489, "C44": 148, "C66": 249}}, "ground_state": {"method": "r²SCAN+U", "program": "dft", "energy_above_hull_meV_per_atom": 0, "magnetic_order": "antiferromagnetic"}, "notes_on_the_results": {"notes": ["The longitudinal e is largest in size along c, at +0.41 C/m². Of that, +0.02 comes from the electrons with the atoms held, and +0.39 from the atoms' shifts, to which the vibration at 375 cm⁻¹ (57% Cr, 26% As and 13% V, by kinetic energy) gives +0.24.", "A plate's most nearly longitudinal thickness vibration has a coupling k² of up to 0.2%, with the plate's normal along c. Along it, the static permittivity with the cell held is 16.2, and the stiffness against stretching is 489 GPa. A shear thickness vibration's k² is up to 0.8%, with the normal along any direction normal to c. Its motion is along (x, y, z) = (0.00, 0.00, 1.00) if the normal lies along x, with an e of 0.49 C/m² in size and a stiffness at zero field of 148 GPa. The static permittivity along that normal is 22.8.", "In a film that its substrate holds in the plane, the transverse coefficient e₃₁,f, which is the charge on its faces for a stretch in the plane, is up to 0.65 C/m² in size, with the film's normal along (x, y, z) = (0.86, 0.00, 0.51). With that normal, e₃₁,f is +0.65 C/m² for a stretch along (x, y, z) = (−0.51, 0.00, 0.86), against +0.09 for one across that. Of the +0.65, +0.12 comes from the electrons with the atoms held, and +0.53 from the atoms' shifts, to which the vibration at 277 cm⁻¹ (44% O, 34% V, 11% As and 11% Cr, by kinetic energy) gives +0.70. The harvesting figure e₃₁,f²/ε is up to 2.3 GPa, with the normal along (x, y, z) = (0.59, 0.59, 0.54), where the film's relative permittivity is 20.9.", "In size, the largest longitudinal d is 1.4 pC/N, along c. The largest voltage coefficient g of a plate with electrodes on its faces, which is d over the free crystal's permittivity, both along its normal, is 9.6 mV m/N, along c. The largest shear coefficient of any cut is 3.3 pC/N in size, with the field along any direction normal to c, and the shear in a plane that contains the field. The hydrostatic coefficient, which is the polarisation that an equal pressure on all sides gives, is 0.2 pC/N in size. For a field along the polar axis, in whichever sense gives the larger result, the least of the three principal strain coefficients is −0.8 pC/N. That is no further from zero than its error of 0.8 pC/N, so its sign isn't settled.", "For comparison, the crystal was relaxed again and calculated wholly in PBEsol, with a U of 2.8 eV on Cr and 2.4 eV on V. Its volume there is 0.1% larger. Its gap on the k-mesh is then 1.13 eV. That gives a largest longitudinal e of 0.38 C/m² and d of 1.4 pC/N. That relaxation, and any run in PBEsol with phonons or Berry phases, count in this record's times, but not in its values."]}, "run_times": {"this_property": ["r²SCAN+U finite-difference Γ-point phonons with their ground state (18 atoms, 128 k-points, spin-polarised): 6.9 min on 16 vCPUs (AMD EPYC).", "r²SCAN+U single point with Berry-phase polarisation, 27 runs (18 atoms, spin-polarised): from 24 s to 72 s (both of those: 405 k-points) on 16 vCPUs (AMD EPYC), summing to 20 min.", "HSE06 single point (18 atoms, 75 k-points, spin-polarised): 3.1 min on 16 vCPUs (AMD EPYC).", "HSE06 DFPT permittivity and Born charges with their ground state (18 atoms, 75 k-points, further k-points of its own for the field's response, spin-polarised): 5.4 min on 32 vCPUs (AMD EPYC).", "PBEsol+U single point, 5 runs (18 atoms, spin-polarised): from 9 s (36 k-points, light settings) to 40 s (216 k-points) on 4 vCPUs (AMD EPYC), summing to 88 s.", "PBEsol+U search for the lowest filling of the orbitals, 2 runs (18 atoms, 18 k-points, spin-polarised, light settings): 13 to 25 s each on 4 vCPUs (AMD EPYC).", "PBEsol+U relaxation (18 atoms, 75 k-points, spin-polarised, 5 steps): 12 s on 16 vCPUs (AMD EPYC).", "PBEsol+U single point with band energies (18 atoms, 216 k-points, bands at 86 k-points, spin-polarised): 26 s on 16 vCPUs (AMD EPYC).", "PBEsol+U single point with band energies (18 atoms, 216 k-points, bands at 12 k-points, spin-polarised): 35 s on 4 vCPUs (AMD EPYC).", "PBEsol+U DFPT Γ-point phonons, permittivity and Born charges with their ground state (18 atoms, 128 k-points, further k-points of its own for the field's response, spin-polarised): 2.6 min on 16 vCPUs (AMD EPYC).", "PBEsol+U single point with Berry-phase polarisation, 3 runs (18 atoms, 256 k-points, spin-polarised): 47 to 62 s each on 4 vCPUs (AMD EPYC), summing to 2.7 min.", "PBEsol+U single point with Berry-phase polarisation, 2 runs (18 atoms, 256 k-points, spin-polarised): 33 to 36 s each on 16 vCPUs (AMD EPYC).", "Together these used 13 vCPU-hours."]}}